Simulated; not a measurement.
{"formula": "Ba3AsN", "space_group": "Pnma", "property": "orbital make-up of the electronic states", "method": {"name": "r²SCAN+rVV10, with Löwdin's projections of the states", "program": "our DFT code", "known_error": "In our tests on 61 crystals, our DFT code and VASP agreed within 0.05 eV on a centre and 1 point on a share nine times in ten, but another choice of orbitals often changes a share by 10 to 60% of itself, and typically moves a centre by 0.1 eV, or by 0.3 for an early metal's d and 0.7 for a metal's p."}, "notes": ["Our DFT code projects the states on free atoms' orbitals, made orthogonal by Löwdin's method, and our own script averages over energy, so counts and shares are approximate.", "A shell's centre is the mean energy of the middle 80% of its filled states, over all its element's atoms, and its marks are the means around their 10% and 90% points. Its count includes its share of the bonds, so a formally empty shell has one too.", "What a shell has below the lowest energy that is counted, as in the 2s bands of N, O and F, is left out, so its count can be short.", "Energies are from the valence-band top, and states are counted down to −12 eV, or −17 for Ba 5p and As 4s. A shell may have gaps between its marks, so its centre is a mean and needn't be a level. Weight in a distant band can pull a mark far out, and the centre too.", "The shares of the highest filled and the lowest empty state are means over any states that are degenerate with them. Those within 0.3 eV can differ, since a flatter band nearby can outweigh that state.", "The rest of the states lies in shells that aren't named, such as most elements' outer s, or in no orbital, as between the atoms. Most metals' empty p shells aren't projected on, so their neighbours' counts and shares take in part of that weight.", "The empty d shell of Ba is projected on for the shares, and not for the counts.", "The d shell of Ba is wide enough to take in part of the neighbours' states, so its weight in the filled states can be too high.", "These states are calculated without spin–orbit coupling, which would split Ba 5p."], "caution": "The crystal's structure or ground state is in some doubt; see the notes after the results.", "values": {"filled_shells": {"Ba 5p": {"electrons_per_atom": 6.0, "centre_eV": -13.47, "lower_mark_eV": -14.2, "upper_mark_eV": -12.4}, "As 4s": {"electrons_per_atom": 1.8, "centre_eV": -9.64, "lower_mark_eV": -10.5, "upper_mark_eV": -9.6}, "As 4p": {"electrons_per_atom": 4.8, "centre_eV": -1.71, "lower_mark_eV": -2.2, "upper_mark_eV": -1.3}, "N 2p": {"electrons_per_atom": 4.8, "centre_eV": -1.02, "lower_mark_eV": -1.8, "upper_mark_eV": -0.3}}, "shares_within_0.3_eV_of_the_valence_band_top_percent": {"N 2p": 77, "Ba 5d": 13, "As 4p": 1, "the rest": 9}, "shares_within_0.3_eV_of_the_conduction_band_bottom_percent": {"Ba 5d": 89, "As 4p": 2, "As 4s": 1, "N 2p": 1, "the rest": 8}, "shares_of_the_highest_filled_state_percent": {"N 2p": 86, "Ba 5d": 4, "As 4p": 1, "the rest": 9}, "shares_of_the_lowest_empty_state_percent": {"Ba 5d": 90, "As 4p": 3, "the rest": 7}}, "structure": {"cell": {"a": 7.679, "b": 10.74, "c": 7.496}, "sites": [["Ba", "4c", 0.0234, 0.25, 0.0759], ["Ba", "8d", 0.2056, 0.0406, 0.7045], ["As", "4c", 0.4534, 0.25, 0.9878], ["N", "4a", 0, 0, 0]], "relaxed_in": "r²SCAN+rVV10", "starting_structure": "a calculated one from the Alexandria database"}, "ground_state": {"method": "r²SCAN+rVV10", "program": "our DFT code", "energy_above_hull_meV_per_atom": 26, "magnetic_order": "none"}, "notes_on_the_results": {"notes": ["The highest energy at which Ba 5p holds most of the states is −12.77 eV, and the next band begins 0.70 eV above that.", "The remaining notes are on the crystal's structure and ground state.", "The crystal lies 26 meV per atom above another structure of this formula, one built by analogy with a form of Ba₃SbN, in space group P6_3/mmc.", "At its size, the gap in r²SCAN+rVV10 is typically 20 to 40% too narrow, by our tests, and can be under half the real one."]}, "run_times": {"this_property": ["Our DFT code, r²SCAN+rVV10 single point with density of states, 2 runs (20 atoms, 48 k-points, 384-point k-mesh for the density of states): 65 to 83 s each on 16 vCPUs (AMD EPYC).", "Of these, the runs added for the analysis of the shells (methods run: r²SCAN+rVV10) used 22 vCPU-minutes.", "Of these, the runs added for the analysis of the band edges (methods run: r²SCAN+rVV10) used 17 vCPU-minutes.", "A calculation may also rest on runs that weren't added for it."]}}